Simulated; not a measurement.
{"formula": "CsGdCdSe3", "space_group": "Cmcm", "property": "band gap and magnetic moments under pressure", "method": {"name": "r²SCAN+rVV10, from cells of slightly less and more volume with the shape and atoms relaxed, at 0 K", "program": "dft", "known_error": "In our tests of r²SCAN on nine mostly stiff crystals without moments, the gap's dE/d ln V was on average 1.0 eV from the measured one and its dE/dP 7 meV per GPa, though a soft crystal's error per GPa can be many times that, and those tests say nothing of a magnet's slopes."}, "notes": ["The remaining notes are on the crystal's structure and ground state.", "The gap in r²SCAN+rVV10 is typically 20 to 30% too narrow, by our tests.", "r²SCAN+rVV10 can choose the wrong magnetic order, or give one to a crystal that really has none."], "caution": "Some of these results are doubtful; see the notes after them.", "structure": {"cell": {"a": 4.281, "b": 15.797, "c": 11.156}, "sites": [["Cs", "4c", 0, 0.2571, 0.25], ["Gd", "4a", 0, 0, 0], ["Cd", "4c", 0, 0.5423, 0.25], ["Se", "4c", 0, 0.9403, 0.25], ["Se", "8f", 0, 0.3782, 0.5463]], "relaxed_in": "r²SCAN+rVV10", "starting_structure": "a measured one from the Crystallography Open Database"}, "values": {"gap_slope_with_pressure_meV_per_GPa": 21.0, "gap_slope_with_log_volume_eV": -0.53, "least_direct_gap_slope_with_log_volume_eV": -0.71, "log_moment_slope_with_log_volume": 0.01, "hydrostatic_bulk_modulus_GPa": 25.1}, "ground_state": {"method": "r²SCAN+rVV10", "program": "dft", "energy_above_hull_meV_per_atom": 0, "band_gap_eV": 2.55, "magnetic_order": "antiferromagnetic"}, "notes_on_the_results": {"notes": ["With 2% less and more volume (steps of 0.02 in ln V), and the shape and atoms relaxed, in the same magnetic order, the pressure changes by +0.53 and −0.48 GPa, which is a bulk modulus of 25.1 GPa. Each 1% of volume changes a by 0.21%, b by 0.58% and c by 0.21%.", "The r²SCAN+rVV10 gap changes by +10 meV when squeezed and by −11 meV when stretched, so dE/d ln V is −0.53 eV and dE/dP is 21.0 meV per GPa.", "The least direct gap changes by +14 meV when squeezed and by −15 meV when stretched, so its dE/d ln V is −0.71 eV and its dE/dP is 28.4 meV per GPa.", "The integral of the spin density's size, which is 1.19 μB per atom, changes by −0.01% when squeezed and by +0.01% when stretched, so d ln m/d ln V is 0.01.", "A slope of under 1 eV in the volume is within the method's error, so even its sign is unsure."]}, "run_times": {"this_property": ["r²SCAN+rVV10 relaxation in a fixed cell, 7 runs (24 atoms, 60 k-points, spin-polarised): from 42 s (1 step) to 2.7 min (4 steps) on 16 vCPUs (AMD EPYC), summing to 10 min.", "r²SCAN+rVV10 single point with band energies, 3 runs (24 atoms, 60 k-points, spin-polarised): from 51 s (bands at 23 k-points) to 81 s (bands at 57 k-points) on 16 vCPUs (AMD EPYC), summing to 3.1 min.", "Together these used 3.5 vCPU-hours."]}}